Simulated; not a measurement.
{"property": "hyperfine couplings of a paramagnetic defect, as ESR and ENDOR would see them", "host": "monoclinic HfO₂", "formula": "HfO2", "defect": "Si on a site of Hf next to Sn on a site of Hf", "symbol": "Si_Hf–Sn_Hf", "charge": -1, "spin_S": "1/2", "method": "Every coupling is calculated by DFT, and not measured, in the plane-wave PAW program VASP 6.6.1 (a patched build), with the tensors as in Szász, Hornos, Marsman and Gali (Phys. Rev. B 88, 075202). Each is under its method's name: the screened hybrid HSE06; DD-PBE0, an unscreened hybrid with a share of 1/ε∞ = 0.22 of exact exchange (with ε∞ from r²SCAN in our DFT code); the meta-GGA r²SCAN; or the GGA PBEsol. With less exact exchange a trapped carrier tends to spread further. The cell has 144 sites, on r²SCAN's lattice from our DFT code, with the Γ point alone, a cutoff of 400 eV and the PAW files Hf_sv, O, Si_GW and Sn_d_GW. The starting structure and the spin came from an earlier search over sites, shapes and spins, in r²SCAN and HSE06 in our DFT code. HSE06 relaxed it at that spin, aiming at forces under 0.05 eV/Å. Each method was then made self-consistent at that one structure and spin, from HSE06's orbitals. The contact term includes VASP's perturbative term for the core's polarisation at O, which VASP finds with a GGA's potential in every method. It leaves out the frozen core's polarisation at Hf, Si and Sn. No quadrupole coupling is given for Hf, as the field gradient there depends too much on the PAW file or on spin–orbit coupling. The calculation is scalar-relativistic, with no spin–orbit coupling, and so has no g shift and no orbital term. It has no vibrations either. Nuclear spins, moments and abundances are from EasySpin's table, after Stone (IAEA INDC(NDS)-0658 and 0650).", "lab_check": "For nuclei other than transition-metal guests' own, the method passed its check against 73 measured couplings of 45 centres: HSE06's median error in a coupling's size was 7%, with 65 within 30%. DD-PBE0's was 7%, r²SCAN's 10% and PBEsol's 19%. HSE06's median error in 16 measured quadrupole couplings' sizes was 8%, and 58 of 71 centres had the point group of their source's model. Signs weren't checked, and many of the measured values were read from abstracts or from others' tables. Another 8 measured centres have no finished calculation.", "known_error": "In tests in HSE06 on a few centres, the largest coupling of the atom with the most spin changed by up to 7% in a cell twice as large (5 centres, in SiC, AlN, Si₃N₄ and HfO₂), by up to 3% with a higher cutoff and finer grids (9 centres), and by under 1% when relaxed further (10). In the first two of those tests, weaker couplings changed by up to 11% and 6%. All of those were at the Γ point. For five more centres in smaller cells of InGaZnO₄, In₂O₃ and ZnO, three of them at a mean-value point, the higher cutoff and finer grids changed none by over 4%. In narrower gaps the spin reaches further, and the errors are larger: for Se⁺ in Si, in PBEsol, 512 sites on a mesh changed the nearest Si's coupling by about 20%, and a weaker one by over a factor of two. Each PAW file was tested on a few small radicals or free ions, against all-electron X2C in PySCF in the same functional, with the coupling's operator by our own code. Each isotope below has VASP's error in a for the worst test with s-like spin, and for the worst with pure p or d spin, whose a comes from polarisation alone, where there was such a test. Those errors are percentages of the all-electron HSE06 value, and a positive one lies on the side away from zero. With p or d spin, much of r²SCAN's and PBEsol's difference from HSE06 in a is this error in the core's treatment, so b and the atoms' spins compare the functionals more fairly. The field gradients weren't tested in that way. Quadrupole couplings of B, Zn, Ga, Ge and In may be somewhat off. Searching 61 defects again, with three times the random moves, found a lower state at 7 of their 183 stable charges (4%).", "definitions": "Couplings are for H = S·A·I, with the state's whole spin S, and include the sign of the isotope's magnetic moment. The isotropic part a is the contact term. The axial part b is half of the dipolar principal value of largest size, so an axial tensor has a + 2b along its axis and a − b across it. At g = 2, 28.0 MHz splits a line by 1 mT. Vzz is the electric field gradient's principal value of largest size, and η is |Vxx − Vyy|/|Vzz|. In the methods other than HSE06, b and Vzz are from the principal values whose axes lie nearest to HSE06's. An atom's spin is the net spin, in electrons, of all the space that is nearer to it than to any other atom, so a vacancy's is shared among its neighbours. The parts by angular momentum are those within its PAW sphere, which misses much of a diffuse orbital and can take in some of a neighbour's. Places are in Å from the defect's middle. They and the axes are in the Cartesian frame of the primitive cell below. A small v is a vacancy.", "notes": ["In the search this charge was never the lowest, at any Fermi level in the gap, so it would be seen only out of equilibrium, as after light or irradiation."], "structure_in_HSE06": {"in_words": "One Si lies 0.51 Å from a 7-fold site of Hf, with 4 O at 1.65 to 1.72 Å. One Sn lies on a 7-fold site of Hf, with 6 O at 2.05 to 2.44 Å. Those two atoms are 3.92 Å apart.", "atoms_as_element_x_y_z_spin": ["Si 0.00 1.48 1.28 0.01", "Sn 0.00 -1.48 -1.28 0.42", "O 1.27 0.46 1.52 0.00", "O 0.59 2.85 0.53 0.00", "O -1.07 0.62 0.33 0.05", "O 0.12 2.05 2.90 0.00", "O 1.09 -3.04 -2.06 0.03", "O 1.77 -0.44 -1.03 0.06", "O 0.71 -2.18 0.64 0.05", "O -0.77 0.06 -2.77 0.12", "O -1.70 -2.68 -0.24 0.10", "O -1.28 -2.61 -3.02 0.04", "O -1.73 -0.16 2.65 0.00", "O -2.25 2.74 2.36 0.00", "O -1.82 2.84 -0.58 0.00", "Hf 1.97 1.06 3.49 0.00"]}, "spin_on_all_atoms_by_element": {"HSE06": {"Hf": 0.05, "O": 0.53, "Si": 0.01, "Sn": 0.42}, "DD-PBE0": {"Hf": 0.05, "O": 0.53, "Si": 0.01, "Sn": 0.41}, "r²SCAN": {"Hf": 0.06, "O": 0.53, "Si": 0.01, "Sn": 0.4}, "PBEsol": {"Hf": 0.08, "O": 0.55, "Si": 0.01, "Sn": 0.36}}, "isotopes": {"¹¹⁹Sn": {"I": "1/2", "γ/2π_MHz/T": -15.966, "natural_abundance_percent": 8.59, "tests_on_radicals": {"with s-like spin": {"all_electron_a_in_HSE06_MHz": -4108, "VASP's_error_percent": {"HSE06": -2, "r²SCAN": -3, "PBEsol": 4}}, "with pure p spin": {"all_electron_a_in_HSE06_MHz": -1134, "VASP's_error_percent": {"HSE06": -9, "r²SCAN": -22, "PBEsol": 8}}, "VASP's_error_in_b_in_HSE06_percent": 0}}, "²⁹Si": {"I": "1/2", "γ/2π_MHz/T": -8.465, "natural_abundance_percent": 4.6832, "tests_on_radicals": {"with s-like spin": {"all_electron_a_in_HSE06_MHz": -416, "VASP's_error_percent": {"HSE06": 1, "r²SCAN": -5, "PBEsol": 2}}, "with pure p spin": {"all_electron_a_in_HSE06_MHz": -145, "VASP's_error_percent": {"HSE06": 3, "r²SCAN": -15, "PBEsol": 8}}, "VASP's_error_in_b_in_HSE06_percent": -1}}, "¹⁷O": {"I": "5/2", "γ/2π_MHz/T": -5.774, "Q_barn": -0.0256, "natural_abundance_percent": 0.038, "tests_on_radicals": {"with s-like spin": {"all_electron_a_in_HSE06_MHz": -275, "VASP's_error_percent": {"HSE06": 3, "r²SCAN": 15, "PBEsol": 6}}, "with pure p spin": {"all_electron_a_in_HSE06_MHz": -58.8, "VASP's_error_percent": {"HSE06": 5, "r²SCAN": 69, "PBEsol": 19}}, "VASP's_error_in_b_in_HSE06_percent": 2}}, "¹⁷⁷Hf": {"I": "7/2", "γ/2π_MHz/T": 1.728, "Q_barn": 3.37, "natural_abundance_percent": 18.6, "tests_on_radicals": {"with pure d spin": "none", "with s-like spin": {"all_electron_a_in_HSE06_MHz": 511, "VASP's_error_percent": {"HSE06": 10, "r²SCAN": 10, "PBEsol": 12}}, "VASP's_error_in_b_in_HSE06_percent": -7}}}, "about_the_shells": "No symmetry was imposed on the runs. The approximate point group has those of the crystal's operations that keep the nearby atoms within 0.07 Å (0.2 Å in a flexible network, if its bonds match), and the main spins and their couplings within 15%, in HSE06 or on a mesh if one was run. Spins and tensors are averaged over it, since the supercell and its k-point often have less symmetry than the defect. Where they split like nuclei by more than that, the group found is too low. A shell is the nuclei of one element that lie about as far from the defect's middle and whose principal values match within about 5% of the largest, by symmetry or by chance. Its values are their mean, and its place, neighbours and axis are those of one of them. Only the defect's own atoms, those with the most spin and the most strongly coupled are given, and none that lies nearly as close to the defect's image in the next cell. The values are for one frozen structure, whose spin can be gathered on fewer atoms than ESR finds. A real centre that hops or tunnels between like distortions shows their average, and one on another of the host's sites may differ.", "approximate_point_group": "C1", "shells": [{"nucleus": "¹¹⁹Sn", "count": 1, "role": "the defect's own and the one with the most spin in HSE06", "place_Å": "0.00 -1.48 -1.28", "neighbours": "6 O at 2.05 to 2.44 Å", "spin_on_each_atom": {"HSE06": 0.416, "DD-PBE0": 0.41, "r²SCAN": 0.404, "PBEsol": 0.361}, "spin_in_its_sphere_in_HSE06": {"s": 0.457, "p": 0.063, "f": 0.003}, "isotropic_a_MHz": {"HSE06": -22147, "DD-PBE0": -21977, "r²SCAN": -23015, "PBEsol": -19969}, "axial_b_MHz": {"HSE06": -121, "DD-PBE0": -118, "r²SCAN": -119, "PBEsol": -92.9}, "principal_values_in_HSE06_MHz": [-22389, -22039, -22014], "axis_of_b_in_HSE06": "0.86 -0.48 -0.14"}, {"nucleus": "²⁹Si", "count": 1, "role": "the defect's own", "place_Å": "0.00 1.48 1.28", "from_the_nearest_atom_with_the_most_spin_Å": 3.92, "neighbours": "4 O at 1.65 to 1.72 Å", "spin_on_each_atom": {"HSE06": 0.008, "DD-PBE0": 0.008, "r²SCAN": 0.009, "PBEsol": 0.01}, "spin_in_its_sphere_in_HSE06": {"s": 0.002, "p": 0.003, "d": 0.001}, "isotropic_a_MHz": {"HSE06": -21.6, "DD-PBE0": -22.0, "r²SCAN": -25.5, "PBEsol": -26.9}, "axial_b_MHz": {"HSE06": -0.97, "DD-PBE0": -0.98, "r²SCAN": -1.12, "PBEsol": -1.05}, "principal_values_in_HSE06_MHz": [-23.5, -20.9, -20.4], "axis_of_b_in_HSE06": "0.99 0.01 0.11"}, {"nucleus": "¹⁷O", "count": 1, "place_Å": "-0.77 0.06 -2.77", "from_the_nearest_atom_with_the_most_spin_Å": 2.28, "neighbours": "3 Hf at 2.16 to 2.21 Å, 1 Sn at 2.28 Å and 1 O at 2.48 Å", "spin_on_each_atom": {"HSE06": 0.123, "DD-PBE0": 0.123, "r²SCAN": 0.121, "PBEsol": 0.12}, "spin_in_its_sphere_in_HSE06": {"s": 0.014, "p": 0.087}, "isotropic_a_MHz": {"HSE06": -121, "DD-PBE0": -119, "r²SCAN": -121, "PBEsol": -102}, "core's_part_of_a_in_HSE06_MHz": 13.0, "axial_b_MHz": {"HSE06": -17.3, "DD-PBE0": -17.4, "r²SCAN": -17.1, "PBEsol": -16.2}, "principal_values_in_HSE06_MHz": [-156, -104, -103], "axis_of_b_in_HSE06": "0.27 -0.61 0.75", "quadrupole_coupling_eQVzz/h_MHz": {"HSE06": -1.3, "DD-PBE0": -1.31, "r²SCAN": -1.3, "PBEsol": -1.45}, "η_in_HSE06": 0.45}, {"nucleus": "¹⁷O", "count": 1, "place_Å": "-1.70 -2.68 -0.24", "from_the_nearest_atom_with_the_most_spin_Å": 2.33, "neighbours": "3 Hf at 2.14 to 2.27 Å and 1 Sn at 2.33 Å", "spin_on_each_atom": {"HSE06": 0.102, "DD-PBE0": 0.102, "r²SCAN": 0.101, "PBEsol": 0.099}, "spin_in_its_sphere_in_HSE06": {"s": 0.008, "p": 0.069}, "isotropic_a_MHz": {"HSE06": -72.5, "DD-PBE0": -71.2, "r²SCAN": -74.2, "PBEsol": -58.1}, "core's_part_of_a_in_HSE06_MHz": 10.8, "axial_b_MHz": {"HSE06": -14.0, "DD-PBE0": -14.0, "r²SCAN": -13.6, "PBEsol": -12.7}, "principal_values_in_HSE06_MHz": [-100, -58.5, -58.4], "axis_of_b_in_HSE06": "0.53 0.69 -0.49", "quadrupole_coupling_eQVzz/h_MHz": {"HSE06": 1.12, "DD-PBE0": 1.12, "r²SCAN": 1.12, "PBEsol": 1.13}, "η_in_HSE06": 0.35}, {"nucleus": "¹⁷O", "count": 1, "place_Å": "1.77 -0.44 -1.03", "from_the_nearest_atom_with_the_most_spin_Å": 2.07, "neighbours": "2 Hf at 2.01 to 2.11 Å and 1 Sn at 2.07 Å", "spin_on_each_atom": {"HSE06": 0.062, "DD-PBE0": 0.062, "r²SCAN": 0.061, "PBEsol": 0.064}, "spin_in_its_sphere_in_HSE06": {"s": 0.006, "p": 0.048}, "isotropic_a_MHz": {"HSE06": -54.4, "DD-PBE0": -54.0, "r²SCAN": -54.0, "PBEsol": -48.8}, "core's_part_of_a_in_HSE06_MHz": 7.41, "axial_b_MHz": {"HSE06": -9.88, "DD-PBE0": -9.95, "r²SCAN": -9.74, "PBEsol": -9.64}, "principal_values_in_HSE06_MHz": [-74.2, -44.6, -44.5], "axis_of_b_in_HSE06": "0.94 0.25 0.22", "quadrupole_coupling_eQVzz/h_MHz": {"HSE06": -2.13, "DD-PBE0": -2.1, "r²SCAN": -1.98, "PBEsol": -2.05}, "η_in_HSE06": 0.5}, {"nucleus": "¹⁷O", "count": 1, "place_Å": "-1.07 0.62 0.33", "from_the_nearest_atom_with_the_most_spin_Å": 2.86, "neighbours": "1 Si at 1.67 Å and 2 Hf at 2.35 to 2.45 Å", "spin_on_each_atom": {"HSE06": 0.05, "DD-PBE0": 0.05, "r²SCAN": 0.05, "PBEsol": 0.048}, "spin_in_its_sphere_in_HSE06": {"s": 0.006, "p": 0.021}, "isotropic_a_MHz": {"HSE06": -52.9, "DD-PBE0": -52.5, "r²SCAN": -57.2, "PBEsol": -48.2}, "core's_part_of_a_in_HSE06_MHz": 2.72, "axial_b_MHz": {"HSE06": -4.55, "DD-PBE0": -4.58, "r²SCAN": -4.74, "PBEsol": -4.33}, "principal_values_in_HSE06_MHz": [-61.9, -48.4, -48.3], "axis_of_b_in_HSE06": "-0.46 0.77 0.45", "quadrupole_coupling_eQVzz/h_MHz": {"HSE06": -5.42, "DD-PBE0": -5.39, "r²SCAN": -5.2, "PBEsol": -4.97}, "η_in_HSE06": 0.25}, {"nucleus": "¹⁷O", "count": 1, "place_Å": "0.71 -2.18 0.64", "from_the_nearest_atom_with_the_most_spin_Å": 2.16, "neighbours": "2 Hf at 2.04 to 2.06 Å and 1 Sn at 2.16 Å", "spin_on_each_atom": {"HSE06": 0.053, "DD-PBE0": 0.053, "r²SCAN": 0.052, "PBEsol": 0.054}, "spin_in_its_sphere_in_HSE06": {"s": 0.004, "p": 0.039}, "isotropic_a_MHz": {"HSE06": -29.9, "DD-PBE0": -29.5, "r²SCAN": -30.5, "PBEsol": -24.5}, "core's_part_of_a_in_HSE06_MHz": 6.28, "axial_b_MHz": {"HSE06": -8.17, "DD-PBE0": -8.22, "r²SCAN": -8.05, "PBEsol": -7.82}, "principal_values_in_HSE06_MHz": [-46.3, -21.9, -21.7], "axis_of_b_in_HSE06": "0.48 -0.38 0.79", "quadrupole_coupling_eQVzz/h_MHz": {"HSE06": 1.28, "DD-PBE0": 1.24, "r²SCAN": 1.04, "PBEsol": 1.06}, "η_in_HSE06": 0.73}, {"nucleus": "¹⁷⁷Hf", "count": 1, "place_Å": "0.35 1.51 -3.95", "from_the_nearest_atom_with_the_most_spin_Å": 4.02, "neighbours": "7 O at 2.05 to 2.26 Å", "spin_on_each_atom": {"HSE06": 0.007, "DD-PBE0": 0.007, "r²SCAN": 0.008, "PBEsol": 0.009}, "spin_in_its_sphere_in_HSE06": {"p": 0.001, "d": 0.006}, "isotropic_a_MHz": {"HSE06": 10.2, "DD-PBE0": 10.3, "r²SCAN": 10.1, "PBEsol": 11.7}, "axial_b_MHz": {"HSE06": 1.19, "DD-PBE0": 1.21, "r²SCAN": 1.18, "PBEsol": 1.28}, "principal_values_in_HSE06_MHz": [12.5, 9.13, 8.79], "axis_of_b_in_HSE06": "0.73 0.56 -0.39"}], "agreement_between_methods": {"about": "Each is against HSE06. The overlap is 1 − Σ|s − s′|/Σ(|s| + |s′|) over all atoms, and is 1 where their spins are the same. The counts and the mean are over the shells above that have a principal value of 5 MHz or more in HSE06, and the mean is of the changes' sizes, in the principal value whose axis lies nearest to that of HSE06's largest. DD-PBE0 has nearly HSE06's share of exact exchange in this host, so their agreement is little test.", "DD-PBE0": {"overlap_of_the_atoms'_spins": 0.99, "shells_with_the_same_sign_of_a": "8 of 8", "same_strongest_shell": true, "mean_change_in_the_largest_principal_value_percent": 1}, "r²SCAN": {"overlap_of_the_atoms'_spins": 0.98, "shells_with_the_same_sign_of_a": "8 of 8", "same_strongest_shell": true, "mean_change_in_the_largest_principal_value_percent": 4}, "PBEsol": {"overlap_of_the_atoms'_spins": 0.94, "shells_with_the_same_sign_of_a": "8 of 8", "same_strongest_shell": true, "mean_change_in_the_largest_principal_value_percent": 13}}, "host_crystal": {"space_group": "P2_1/c", "primitive_cell_Å": ["5.1136 0.0000 -0.0068", "0.0000 5.1816 0.0000", "-0.8647 0.0000 5.2237"], "supercell_matrix": [[-1, 2, -1], [1, 2, 1], [2, -1, -1]], "nearest_image_Å": 12.4}, "run_times": ["a rough start in PBEsol or PBEsol+U, an HSE06 relaxation, and the couplings in HSE06 and then in the three other methods, in VASP (144 atoms): 12,346 s on 16 vCPUs (Intel Xeon)."]}